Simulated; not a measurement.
{"material": "amorphous Ta₆₇Zr₃₃ oxide", "family": "amorphous high-κ oxides", "design": {"base": "Ta", "second": "Zr", "second_percent": 33, "third": null, "third_percent": 0, "fourth": null, "fourth_percent": 0, "nitrogen": 0}, "nominal_atomic_percent": {"O": 70.01, "Ta": 20.09, "Zr": 9.9}, "method": "One cell of this glass, which learned potentials quenched from the melt and DFT then relaxed. One cell's values scatter about the glass's. Springs kept the hot anions from pairing. So fast a quench leaves more disorder than a real glass has, and the composition may really crystallise or unmix. VASP then calculated the cells in r²SCAN+rVV10 at one k-point, without spin. A cell counts as relaxed if no force is over 0.15 eV/Å. A learned potential proposes how the ions follow a strain or a field, and directions in which it slides are pinned. That can leave one cell's modulus a fifth too high. The moduli are Voigt's averages, an upper bound. Neighbours are counted within 1.32 times the cation's usual distance to its three nearest anions, and their means are over the cations. The mean bond length averages each kind of bond's median. The formation energy is from the elements' crystals and molecules, whose runs had their own cutoff and k-meshes, with no correction. The electrons' responses are plain r²SCAN's. The spectrum is of independent electrons on a finer mesh, with the empty bands raised by HSE06's shift. Tauc's line is fitted where α is 30,000 to 200,000 per cm, and no gap is given where it ends well below the cells' lowest transitions. The index is at 633 nm, from ε∞ in a finite field, with that spectrum's dispersion.", "check_against_measurements": {"summary": "Against measurements on dense films and bulk glasses of oxides and oxynitrides, this method's mean error, and its root-mean-square error in a change, were: density 1% low and 5% (45 cases); Young's modulus 18% low and 21% (29 cases); index 1% high and 3% (34 cases); dielectric constant κ 3% low and 37% (76 cases); Tauc gap 13% low and 23% (31 cases, and 1 with no value). Over amorphous materials of all sorts, they were 1% high and 2% for 50 bond lengths, and 1% high and 13% for 53 coordination numbers. No formation energy or thermal conductivity was compared.", "properties": {"density": {"bar": "met", "least_change_taken_as_resolved": "12%"}, "Young's modulus": {"bar": "missed, with an error in a change of 21% (23% among films), against a bar of 11% and 64% for predicting no change", "least_change_taken_as_resolved": "26%"}, "refractive index": {"bar": "missed, with an error in a change of 4.1% among films, against a bar of 3.5% and 19% for predicting no change", "least_change_taken_as_resolved": "7%"}, "dielectric constant κ": {"bar": "missed, with an error in a change of 37% (45% among films), against a bar of 15% and 90% for predicting no change", "least_change_taken_as_resolved": "57%"}, "Tauc gap": {"bar": "missed, with an error in a change of 23%, against a bar of 9% and 39% for predicting no change", "least_change_taken_as_resolved": "26%"}, "mean bond length": {"bar": "missed, with an error in a change of 2.7% among films, against a bar of 2% and 22% for predicting no change", "least_change_taken_as_resolved": "4%"}, "mean coordination number": {"bar": "missed, with an error in a change of 13% (15% among films), against a bar of 10% and 69% for predicting no change", "least_change_taken_as_resolved": "17%"}}}, "known_limit": "In the comparison with measurements, five of nine films with much La or Zr had a calculated κ of 1.6 to 1.8 times the measured one, though two of LaLuO₃ had a third too little. So a rise in κ that comes from adding either may not be real.", "atoms_in_the_cell": {"O": 70, "Ta": 20, "Zr": 10}, "density_g_per_cm3": 7.35, "youngs_modulus_gpa": 126.125, "mean_coordination": 6.1, "mean_bond_length_angstrom": 2.032, "formation_energy_ev_per_atom": -3.219, "bulk_modulus_gpa": 86.782, "shear_modulus_gpa": 50.138, "failures": [], "structure_from_the_learned_potential": {"cubic_cell_side_angstrom": 11.143, "positions_angstrom": {"O": [[0.037, 7.286, 6.689], [10.583, 9.343, 8.721], [9.24, 3.574, 1.932], [1.481, 2.503, 9.613], [9.184, 9.233, 5.858], [7.075, 2.441, 3.16], [2.36, 8.953, 0.071], [3.721, 10.193, 2.876], [3.387, 4.033, 7.929], [4.219, 2.486, 2.302], [9.519, 5.278, 6.344], [1.312, 3.518, 5.902], [10.256, 0.817, 10.097], [2.764, 1.699, 4.611], [2.614, 0.345, 0.926], [4.103, 1.074, 10.266], [2.335, 8.519, 7.837], [6.23, 9.198, 6.333], [4.137, 5.094, 3.852], [7.441, 9.442, 9.157], [7.171, 8.891, 3.525], [8.829, 2.884, 8.191], [0.33, 7.148, 9.99], [4.983, 2.613, 5.075], [0.001, 2.325, 3.811], [10.9, 8.107, 4.062], [4.945, 10.126, 0.316], [3.813, 8.33, 5.194], [7.197, 1.204, 6.112], [7.985, 0.382, 0.556], [0.867, 10.705, 3.642], [1.613, 10.844, 9.689], [4.541, 6.627, 7.609], [7.329, 5.08, 8.221], [1.919, 3.864, 2.856], [8.912, 2.892, 5.39], [0.742, 10.234, 6.063], [9.975, 0.523, 5.276], [0.841, 4.898, 8.053], [6.742, 5.003, 1.921], [7.936, 7.478, 7.615], [7.774, 3.447, 10.72], [10.464, 4.345, 9.978], [11.064, 1.865, 7.165], [0.426, 5.466, 1.122], [7.373, 6.621, 4.821], [9.383, 10.218, 2.888], [0.327, 10.714, 0.869], [2.43, 1.403, 7.071], [0.185, 8.276, 1.37], [2.144, 7.574, 2.816], [7.094, 1.003, 9.435], [9.078, 6.813, 2.378], [9.154, 9.39, 11.008], [7.067, 8.101, 1.028], [6.147, 10.979, 2.692], [5.52, 6.67, 10.034], [8.57, 6.194, 10.244], [5.041, 7.565, 3.183], [4.459, 10.78, 5.703], [2.735, 5.524, 10.114], [11.039, 5.255, 3.759], [0.517, 2.493, 1.02], [6.002, 2.096, 0.61], [4.408, 9.733, 8.775], [2.142, 6.215, 5.325], [5.289, 3.924, 9.7], [5.059, 1.75, 7.857], [6.719, 4.359, 5.831], [8.766, 11.074, 7.808]], "Ta": [[0.6, 8.876, 7.333], [8.589, 11.007, 9.997], [3.331, 6.851, 4.031], [0.784, 5.471, 10.374], [10.371, 9.962, 4.413], [7.877, 9.32, 7.18], [4.349, 5.453, 9.125], [7.065, 2.708, 5.033], [8.633, 4.403, 9.431], [3.453, 3.302, 3.693], [11.135, 3.582, 2.522], [9.184, 1.612, 6.843], [7.396, 3.351, 1.518], [7.807, 5.824, 6.475], [4.157, 1.338, 6.268], [1.73, 3.214, 7.844], [10.876, 6.907, 2.602], [0.856, 1.128, 10.888], [5.597, 2.041, 9.748], [3.456, 10.251, 10.3]], "Zr": [[7.775, 9.923, 1.785], [0.419, 5.399, 5.951], [7.282, 7.631, 10.24], [0.876, 1.279, 5.386], [4.259, 8.534, 7.172], [0.173, 9.173, 10.652], [5.292, 9.532, 4.036], [4.667, 0.619, 1.514], [1.858, 9.782, 2.086], [7.014, 6.919, 2.883]]}}, "structure_relaxed_by_dft": {"cubic_cell_side_angstrom": 10.848, "positions_angstrom": {"O": [[10.419, 7.323, 6.384], [0.654, 9.162, 7.872], [9.187, 3.446, 1.966], [1.566, 2.968, 9.279], [8.634, 9.106, 5.463], [6.95, 2.584, 3.422], [2.333, 8.903, 10.634], [3.19, 9.661, 2.812], [3.652, 4.109, 7.594], [4.294, 2.843, 2.358], [8.752, 5.158, 7.016], [2.075, 3.153, 5.396], [10.103, 1.288, 9.202], [2.751, 1.343, 3.676], [2.198, 0.351, 0.908], [4.206, 1.329, 10.64], [2.592, 7.574, 7.699], [5.905, 8.709, 5.926], [4.171, 4.928, 4.51], [7.042, 9.509, 8.819], [6.578, 8.69, 3.323], [8.335, 2.734, 7.978], [0.489, 6.459, 9.486], [4.737, 2.119, 5.321], [0.235, 2.359, 3.795], [10.211, 8.174, 3.599], [4.879, 10.03, 0.703], [3.352, 7.807, 5.238], [6.543, 0.469, 6.22], [8.299, 10.363, 0.629], [0.38, 10.586, 3.042], [2.147, 0.46, 9.229], [5.05, 6.194, 6.886], [6.521, 4.882, 8.354], [2.096, 4.415, 3.091], [8.652, 2.318, 5.537], [1.333, 9.715, 5.324], [10.132, 0.395, 5.424], [0.768, 4.642, 7.289], [6.43, 4.856, 1.876], [7.465, 7.43, 7.459], [7.499, 3.422, 10.509], [10.141, 4.113, 9.625], [0.392, 2.03, 6.876], [0.448, 5.296, 1.144], [7.157, 6.265, 4.65], [8.266, 10.744, 3.168], [10.811, 10.426, 10.674], [2.707, 1.329, 6.861], [0.042, 8.041, 0.967], [1.736, 7.261, 2.734], [7.334, 0.986, 9.598], [8.645, 6.525, 2.082], [9.21, 8.663, 9.577], [6.752, 8.016, 0.864], [5.397, 0.075, 3.236], [5.129, 7.138, 9.215], [8.321, 6.081, 9.896], [4.549, 7.146, 3.124], [3.97, 10.079, 5.881], [2.848, 5.306, 9.863], [10.465, 5.207, 3.7], [0.82, 2.707, 0.887], [6.355, 1.635, 1.106], [4.354, 9.967, 8.443], [1.537, 6.287, 5.322], [5.038, 3.895, 10.089], [5.177, 1.762, 8.261], [6.528, 3.903, 5.913], [8.844, 10.632, 7.598]], "Ta": [[1.305, 8.172, 6.363], [8.819, 10.606, 9.729], [2.937, 6.358, 3.94], [0.993, 4.837, 10.191], [9.658, 10.001, 4.057], [7.455, 9.29, 6.86], [4.56, 5.231, 8.87], [6.816, 2.22, 5.21], [8.383, 4.405, 9.001], [3.454, 3.269, 3.975], [0.211, 3.63, 2.52], [9.471, 1.515, 7.101], [7.34, 3.277, 1.672], [6.888, 5.733, 6.416], [4.519, 0.79, 6.759], [2.007, 3.232, 7.348], [10.436, 6.796, 2.333], [0.904, 1.282, 10.341], [5.874, 2.118, 10.012], [3.56, 10.304, 10.138]], "Zr": [[6.738, 10.045, 1.802], [10.506, 5.485, 5.833], [7.19, 7.68, 9.764], [1.276, 0.986, 5.058], [4.404, 8.114, 7.3], [0.397, 8.431, 9.697], [4.691, 9.108, 4.112], [3.987, 0.868, 2.011], [1.49, 9.376, 1.852], [6.672, 6.767, 2.636]]}}, "run_times": ["melt and quench on the learned potential PET-MAD-S 1.6 (with VASP's single points, to correct its pressure), 6 runs (97 to 100 atoms): 3,324 to 7,457 s each on 4 vCPUs (AMD EPYC, Intel Xeon).", "r²SCAN+rVV10 relaxation in VASP, 6 runs (97 to 100 atoms): 479 to 2,809 s each on 16 vCPUs (AMD EPYC, Intel Xeon).", "r²SCAN response to a field in VASP, 4 runs (100 atoms): 1,659 to 3,192 s each on 16 vCPUs (AMD EPYC).", "r²SCAN+rVV10 force constants in VASP, 4 runs (100 atoms): 676 to 943 s each on 16 vCPUs (AMD EPYC).", "r²SCAN+rVV10 elastic constants in VASP, 6 runs (97 to 100 atoms): 937 to 1,542 s each on 16 vCPUs (AMD EPYC, Intel Xeon).", "HSE06 levels in VASP, 4 runs (100 atoms): 219 to 404 s each on 16 vCPUs (AMD EPYC).", "r²SCAN optical spectrum in VASP, 4 runs (100 atoms): 920 to 1,114 s each on 16 vCPUs (AMD EPYC)."]}